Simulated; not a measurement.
{"formula": "VFe4Rh", "space_group": "F-43m", "property": "optical response and colour of a metal", "method": {"name": "r²SCAN", "program": "dft", "known_error": "In our tests on 21 metals, its reflectance near 633 nm missed the measured one by 4 percentage points in the median, but by 19 to 28 in copper, TiN and AuAl₂, and in an earlier test by 38 in VN."}, "notes": ["The spectrum is that of independent particles, without local fields or spin–orbit coupling. The free electrons' damping isn't calculated, but taken as 0.1 eV. The transitions between bands are smeared by 0.1 eV, and their lifetimes, which would smooth peaks and dips, are left out.", "A reflectance is a flat surface's at normal incidence, and the colour is that of its mirror reflection in daylight. They and ε are means over polarisations. The film is free-standing and has that mean ε, and the sunlight is AM1.5G. The sphere is far smaller than the wavelength, and a value for a range is a mean over photon energy.", "These are the figures of the magnetic order that is given, and can change much with that order. The plasma energy and colour can be far off if the moments are false.", "The lowest plasmon is taken as the first energy at which ε₁ rises through zero with an ε₂ under 2, or under 5 if that zero is sharp. The strongest peak of energy loss can lie far higher. Over 8 eV ε₁ often grazes zero, so the plasmon can be many eV wide, and another zero could have counted. Its energy hasn't been tested against measurement.", "The remaining notes are on the crystal's structure and ground state.", "r²SCAN puts the magnetic metals Cr, Fe and Co too low in energy beside many of their compounds, so one that has been made can seem unstable, most of all where that element is among its competing phases.", "r²SCAN can give a metal moments that are too large, or that the real one lacks, and can choose the wrong order."], "caution": "The crystal's structure or ground state is in some doubt; see the notes after the results.", "structure": {"cell": {"a": 6.725}, "sites": [["V", "4a", 0, 0, 0], ["Fe", "16e", 0.6251, 0.6251, 0.6251], ["Rh", "4c", 0.25, 0.25, 0.25]], "relaxed_in": "r²SCAN", "starting_structure": "a calculated one from the Alexandria database"}, "values": {"unscreened_plasma_energy_of_free_electrons_eV": 3.29, "lowest_plasmon_eV": 9.49, "interband_onset_eV": null, "reflectance_percent": {"450 nm": 53, "550 nm": 59, "633 nm": 59, "650 nm": 60}, "permittivity_at_633_nm": {"ε1": -1.2, "ε2": 27}, "interband_ε2": {"0.5 eV": 59, "0.75 eV": 62, "1 eV": 54, "1.25 eV": 41, "1.5 eV": 35, "2 eV": 27, "3 eV": 19, "5 eV": 7.1}, "plasmonic_quality_−ε1/ε2_at_633_nm": 0.05, "colour_CIELAB": {"L*": 81, "a*": -2, "b*": 4, "C*": 4}, "sunlight_absorbed_by_an_opaque_piece_percent": 38, "daylight_through_a_10_nm_film_percent": 17, "absorption_of_a_small_sphere_in_water_um2_per_um3": {"400 to 700 nm": 12, "700 to 1350 nm": 3.7}, "mean_interband_ε2_from_800_to_2500_nm": 51}, "ground_state": {"method": "r²SCAN", "program": "dft", "energy_above_hull_meV_per_atom": 131, "magnetic_order": "ferrimagnetic"}, "notes_on_the_results": {"notes": ["The mean ε₁ first rises through zero at 0.54 eV, but with an ε₂ of 65 that is too damped to count as a plasmon. The lowest zero that is sharp, or has little loss, is the plasmon at 9.49 eV.", "The mean ε₂ of the transitions between bands is already over 1 at 0.3 eV, the lowest energy that is looked at, so no onset is given. A clear window, in which it stays under 1 just above the plasmon, is looked for only where the plasmon lies under 5 eV.", "The absorption of a small sphere of it in water has no strong, clear peak between 0.5 and 5 eV, but rises to 61 μm² per μm³ by 5 eV. The sphere's plasmon needs ε₁ near −3.5 and a small ε₂.", "The remaining notes are on the crystal's structure and ground state.", "The ground state leaves out spin–orbit coupling, which is strong on Rh, and can change or remove the moments, and with them the order and any gap."]}, "run_times": {"this_property": ["r²SCAN single point with independent-particle optics (6 atoms, 11×11×11 k-mesh, 107 bands, k·p interpolation between the k-points, spin-polarised): 2.3 min on 4 vCPUs (Intel Xeon)."]}}